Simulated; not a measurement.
{"formula": "AgAlSe2", "space_group": "I-42d", "property": "relaxed structure and ground state", "method": {"name": "vdW-DF3-opt2", "program": "VASP 6.6.1", "in_general": "The crystal is relaxed with density functional theory in VASP, a plane-wave PAW code, using vdW-DF3-opt2, a nonlocal van der Waals functional, with spin. DFT starts from a learned potential's guess (PET-MAD or PET-OMat) where that lies near the starting structure, and from the starting structure too where the guess goes far. A few collinear magnetic orders are tried wherever a moment survives, and the relaxation keeps the starting symmetry unless such an order lowers it. All this is at 0 K, for perfectly ordered crystals, without zero-point energy, spin–orbit coupling or a Hubbard U. VASP gives the energies, forces and stresses, and our own optimiser moves the atoms and the cell, with the stress corrected for the finite cutoff."}, "values": {"volume_Å3_per_atom": 24.61, "density_g_per_cm3": 4.94, "formation_energy_eV_per_atom": -0.592, "band_gap_eV": 1.05, "least_direct_gap_eV": 1.05, "magnetic_order": "none"}, "structure": {"cell": {"a": 5.983, "c": 11.001}, "sites": [["Ag", "4a", 0, 0, 0], ["Al", "4b", 0, 0, 0.5], ["Se", "8d", 0.2833, 0.25, 0.125]], "relaxed_in": "vdW-DF3-opt2", "starting_structure": "a measured one from the Crystallography Open Database", "before_relaxation": {"space_group": "I-42d", "cell": {"a": 5.956, "c": 10.75}, "sites": [["Ag", "4a", 0, 0, 0], ["Al", "4b", 0, 0, 0.5], ["Se", "8d", 0.27, 0.25, 0.125]]}}, "measured": ["Measured at an unlisted temperature: a = 5.956 Å and c = 10.750 Å (Hahn et al., Zeitschrift für anorganische und allgemeine Chemie, 1953; COD 1509160). The relaxed volume is 3.3% larger. In the measured cell, the relaxed fractional coordinates put every atom within 0.08 Å of its measured place."], "notes_on_the_results": {"notes": ["Relaxed AgAlSe₂: space group I-42d, 8 atoms in the primitive cell, 24.61 Å³ per atom, 4.94 g/cm³", "Neighbours: Ag has 4 Se at 2.65 Å [AgSe₄ tetrahedron, angles 106 to 117°]. Al has 4 Se at 2.41 Å [AlSe₄ tetrahedron]. Se has 2 Al at 2.41 Å and 2 Ag at 2.65 Å.", "Formation energy: −0.592 eV per atom, from fcc Ag (space group Fm-3m), fcc Al (space group Fm-3m) and trigonal Se (space group P3_121).", "Magnetism: no moments survive from a start with parallel spins.", "Band gap (vdW-DF3-opt2): 1.05 eV, direct, at Γ."]}, "run_times": {"this_calculation": ["VASP, vdW-DF3-opt2 single point, 2 runs (8 atoms): 35 s (5×5×5 k-mesh) and 46 s (3×3×3 k-mesh, spin-polarised, light settings) on 16 vCPUs (AMD EPYC).", "The learned potential PET-OMat, finite-difference Hessian to precondition DFT's relaxation (8 atoms): 16 s on 4 vCPUs (Intel Xeon).", "VASP, vdW-DF3-opt2 relaxation (8 atoms, 3×3×3 k-mesh, 3 steps): 65 s on 16 vCPUs (AMD EPYC).", "VASP, vdW-DF3-opt2 single point with band energies (8 atoms, 75 k-points, bands at 52 k-points): 46 s on 16 vCPUs (AMD EPYC).", "Together these used 52 vCPU-minutes."]}}